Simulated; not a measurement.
{"formula": "Li3NpSn2Se6", "space_group": "C2/m", "property": "altermagnetism and spin splitting", "method": {"name": "r²SCAN", "program": "dft", "known_error": "Its classing of a given order agreed with a second analysis for all 137 antiferromagnets in our tests, so it is as sure as the calculated order and structure."}, "notes": ["These values belong to the calculated collinear order, which may well not be the real one, and another order would have others.", "The values leave out spin–orbit coupling.", "The remaining notes are on the crystal's structure and ground state.", "A partly filled 5f shell has several states in r²SCAN, and a calculation can end in one that is up to 0.1 eV per atom above the lowest, with another gap and another ranking of the magnetic orders.", "The moments on neptunium are the spins alone, without the orbital moment, which opposes the spin and is usually as large or larger. The real moments on neptunium, and their order, may be quite different, or they may vanish.", "r²SCAN puts the filled 5f levels of neptunium too high and the empty ones too low, which can close a gap.", "r²SCAN can give a metal moments that are too large, or that the real one lacks, and can choose the wrong order."], "values": {"is_altermagnet": false, "largest_spin_moment_within_a_sphere_μB": 3.09}, "structure": {"cell": {"a": 7.14, "b": 12.333, "c": 6.857, "beta": 110.48}, "sites": [["Li", "2a", 0, 0, 0], ["Li", "4g", 0, 0.3268, 0], ["Np", "2d", 0, 0.5, 0.5], ["Sn", "4h", 0, 0.1655, 0.5], ["Se", "4i", 0.2618, 0, 0.7533], ["Se", "8j", 0.2478, 0.3382, 0.756]], "relaxed_in": "r²SCAN", "starting_structure": "a calculated one from the Alexandria database"}, "ground_state": {"method": "r²SCAN", "program": "dft", "energy_above_hull_meV_per_atom": 49, "magnetic_order": "antiferromagnetic"}, "notes_on_the_results": {"notes": ["In the calculated order, spins are parallel out to 6.86 Å, and opposed in 2/3 of the Np–Np pairs at 7.13 Å and in all at 7.98 Å. The real crystal's pattern can be another.", "It isn't an altermagnet, since a translation takes one spin's atoms to the other's, which makes the two spins' bands the same at every k-point. None of the orders that were searched is one."]}}